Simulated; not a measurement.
{"formula": "SmTe2", "space_group": "P4/nmm", "property": "Bader charges", "method": {"name": "r²SCAN+rVV10, with Bader's analysis of the density", "program": "our DFT code", "known_error": "In our tests on ten compounds of lanthanides with 4f in the core, our DFT code's charge on the lanthanide was 0.03 to 0.08 e higher than VASP's, and no other element's differed by more."}, "notes": ["Sites are numbered by element in the order of the structure's list, and are given only where an element's atoms differ by 0.05 e or more.", "A Bader charge is not an oxidation state: in a salt it's usually smaller, and in an alloy it also counts how the atoms share the space.", "Our own script averages the atoms' charges, and gives any maximum of the density on a bond between two like atoms of a non-metal or metalloid to those atoms.", "Electrons between the atoms, as in an electride, count as an atom's unless the density has a maximum there.", "The values leave out spin–orbit coupling.", "The remaining notes are on the crystal's structure and ground state.", "Sm is calculated as trivalent, with its 4f electrons held in the core, so their moment and levels are left out. Its PAW file is pslibrary's, regenerated with an added f projector that was set by agreement with VASP.", "The ground state's values with spin–orbit coupling are our DFT code's without it, plus the changes that VASP finds in r²SCAN, since our DFT code can't add it with our PAW files that hold 4f electrons in the core."], "values": {"mean_charges_e": {"Sm": 1.73, "Te": -0.86}, "charges_of_unlike_sites_e": {"Te1": -0.58, "Te2": -1.15}, "mean_basin_volumes_Å3": {"Sm": 19.5, "Te": 35.0}}, "structure": {"origin_choice": 2, "cell": {"a": 4.466, "c": 8.971}, "sites": [["Sm", "2c", 0.25, 0.25, 0.2708], ["Te", "2a", 0.75, 0.25, 0], ["Te", "2c", 0.25, 0.25, 0.6299]], "relaxed_in": "r²SCAN+rVV10", "starting_structure": "a calculated one from the Materials Project"}, "ground_state": {"method": "r²SCAN+rVV10", "program": "our DFT code", "energy_above_hull_meV_per_atom": 16, "magnetic_order_without_4f_moments": "none"}, "run_times": {"this_property": ["Our DFT code, r²SCAN+rVV10 single point with Bader charges (6 atoms, 486 k-points): 20 s on 4 vCPUs (AMD EPYC)."]}}